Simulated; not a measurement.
{"formula": "Rb2Ir3NbO12", "space_group": "C2", "property": "Mössbauer parameters", "of": {"nucleus": "193Ir"}, "method": {"name": "r²SCAN", "program": "dft", "known_error": "These runs use the DFT code's usual PAW data, as the ground state did."}, "notes": ["The hyperfine field rests on the calculated magnetic order, leaves out its orbital and dipolar parts, which can be as large, and isn't given as a value. It has hardly been tested at this nucleus, and may be several times off.", "Spin–orbit coupling is left out, which can move the gradients at and beside Ir. In our tests it moved some heavy elements' by next to nothing, and Bi's in Bi₂Se₃ by over half.", "The gradients are those of the magnetic state, whose order, uneven filling of the orbitals or slight distortion can give a site a gradient or an asymmetry that the structure's symmetry forbids.", "The gradient at Ir depends on how its open d shell is filled, which spin–orbit coupling, left out here, can change. In our tests on four salts of Fe with nearly degenerate d orbitals, the splittings were mostly 1.6 to 3 times too large.", "The remaining notes are on the crystal's structure and ground state.", "Without a U, r²SCAN can turn an insulating oxide or halide with moments into a metal.", "The magnetic orders were compared without spin–orbit coupling, which is strong on Ir, and can change which is lowest.", "r²SCAN can give a metal moments that are too large, or that the real one lacks, and can choose the wrong order."], "structure": {"cell": {"a": 12.383, "b": 7.148, "c": 7.262, "beta": 124.23}, "sites": [["Rb", "4c", 0.12, 0, 0.3614], ["Ir", "2a", 0, 0.4806, 0], ["Ir", "4c", 0.2451, 0.2301, 0.9858], ["Nb", "2b", 0, 0.5034, 0.5], ["O", "4c", 0.0654, 0.4711, 0.3097], ["O", "4c", 0.1206, 0.6753, 0.0588], ["O", "4c", 0.1235, 0.2791, 0.6846], ["O", "4c", 0.1236, 0.2863, 0.0619], ["O", "4c", 0.1294, 0.6761, 0.6922], ["O", "4c", 0.185, 0.978, 0.9493]], "relaxed_in": "r²SCAN", "starting_structure": "a calculated one from the Alexandria database"}, "values": {"sites": {"Ir1": {"isomer_shift_mm_per_s": 0.38, "quadrupole_splitting_mm_per_s": 1.53, "Vzz_1e21_V_per_m2": 9.29, "asymmetry": 0.64, "Vzz_axis": "at 71° to its shortest bond (to O)", "contact_hyperfine_field_T": null}, "Ir2": {"isomer_shift_mm_per_s": 0.5, "quadrupole_splitting_mm_per_s": 1.44, "Vzz_1e21_V_per_m2": 8.96, "asymmetry": 0.51, "Vzz_axis": "at 23° to its shortest bond (to O)", "contact_hyperfine_field_T": null}}, "mean_isomer_shift_mm_per_s": 0.46}, "ground_state": {"method": "r²SCAN", "program": "dft", "energy_above_hull_meV_per_atom": 22, "magnetic_order": "antiferromagnetic"}, "notes_on_the_results": {"notes": ["The parameters are for atoms at rest. Velocities are for the γ ray of 73 keV. The splitting has the sign of eQVzz, for the ground level's tabulated quadrupole moment Q of +751 mb (Stone, IAEA, INDC(NDS)-0833, 2021). A site's number counts its element's sites in the structure's order.", "At Ir1 the calculation gives a contact hyperfine field of size 53.1 T.", "At Ir2 the calculation gives a contact hyperfine field of size 63.7 T.", "By Löwdin's projections in the DFT code, Ir1's d orbitals hold 6.62 electrons, and dxy + dx²−y² − (dxz + dyz)/2 − dz² is +0.15, with z along the axis of Vzz; Ir2's d orbitals hold 6.60 electrons, and dxy + dx²−y² − (dxz + dyz)/2 − dz² is +0.10, with z along the axis of Vzz. These counts move charge from anions to cations, so they compare only between sites with like neighbours, and to about 0.03 electron. A positive imbalance makes Vzz more positive, but uneven p orbitals, which aren't counted, often outweigh it.", "The isomer shift is against Ir metal, from the density at the nucleus by a straight line that is fitted to the measured shifts of 7 sites. So few sites make the known error itself unsure, and five of them are complex ions, which we calculated in salts of our own choice.", "The remaining notes are on the crystal's structure and ground state.", "The crystal's relaxation began in space group R-3m with 18 atoms in the primitive cell, and didn't keep that symmetry.", "Against the structure on which the magnetic orders were first compared, the lowest one's relaxation shifts atoms by up to 0.15 Å.", "Spin–orbit coupling takes the ground state's density of states at the Fermi level from 0.23 to 0.30 per eV per atom."]}, "run_times": {"this_property": ["r²SCAN single point with electric field gradients (36 atoms, 196 k-points, spin-polarised): 4.5 min on 16 vCPUs (Intel Xeon).", "r²SCAN single point with electric field gradients on a coarser k-mesh as a check (36 atoms, 96 k-points, spin-polarised): 1.9 min on 16 vCPUs (Intel Xeon).", "r²SCAN single point (36 atoms, 256 k-points, spin-polarised): 2.0 min on 16 vCPUs (AMD EPYC).", "Together these used 2.2 vCPU-hours."]}}